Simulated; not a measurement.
{"material": "amorphous SiO₂/largely crystalline HfO₂ with an oxide layer of Bi, at 3.6×10¹⁴ cations/cm²", "family": "thinner and thicker dipole layers between amorphous silica and largely crystalline hafnia", "design": {"dopant": "Bi", "codopant": null, "share": 50, "cations": 4}, "added_cations_1e14_per_cm2": {"Bi": 3.63}, "method": "Learned potentials made this structure. NEP89 quenched the two films, and PET-MAD relaxed them, and then, with every mass set to 25 u, melted the middle of the stack at 5000 K, held it at 3200 K for 4.5 ps, cooled it to 1400 K in 9 ps and then to 100 K, and relaxed it. r²SCAN at 500 eV (PAW, Γ point, dipole correction) then relaxed it for up to 12 steps, towards 0.12 eV/Å. Atoms tagged 0 stayed where the potentials put them, and those tagged 2 moved as one body. The undoped stacks' and crystalline oxides' values were calculated beforehand in the DFT code, with the same PAW files. A threshold shift is the vacuum step of a blank, which is the same stack with a layer of HfO₂, less this stack's. The blank's layer has as many cations as this one. What HSE06 adds to the blank is taken from a blank with eight. No cell was tested for whether bonds still join the silica to the hafnia.", "check_against_measurements": "At this dose the method failed its check. With La, Al and Y, mean shifts from the blank were 0.165 V off, where predicting no shift gives 0.166, though the three came out in the measured order. From the stack with no layer, which wasn't the check's zero, they were 0.05 V off. The measured values were interpolated or scaled from other doses, and the other elements and quantities are unchecked at this one. No measured shift was compared for Bi.", "limits": "There is no silicon channel, gate metal or fixed charge, and the layer was put at the interface by hand. The potentials have no explicit long-range electrostatics. PET-MAD's energies favour large dipoles more than r²SCAN's do, so it probably exaggerates differences between layers. The slab's free faces can set its gap. The melt's height is fixed by an assumed volume for each oxide, which the added thickness mostly repeats.", "note": "This is one small glass. Its step scatters from glass to glass by 0.6 to 1.2 V, depending on the layer, so only the mean of many is a prediction. A state's shares are as the DFT code divides it among the atoms, and another division would give other shares.", "zero_of_the_shifts": "The blank only adds HfO₂ to HfO₂, which should shift nothing, yet its vacuum step lies 0.21 ± 0.05 V from that of the stack with no layer, for an unknown cause. So the zero of these shifts is unsure by about that much, and those from the blank were mostly more negative than the measured ones.", "threshold_shift_of_all_cells_V": {"mean": -0.483, "standard_error": 0.069, "cells": 128, "mean_from_the_stack_with_no_layer": -0.269}, "r2SCAN": {"vacuum_step_hafnia_less_silica_eV": -1.651, "slab_gap_eV": 4.171, "highest_filled_state_shares": {"Si": 0.01, "O": 0.95, "Hf": 0.03, "Bi": 0.01}, "lowest_empty_state_shares": {"Si": 0.02, "O": 0.44, "Hf": 0.09, "Bi": 0.45}, "threshold_shift_V": -0.321, "largest_force_left_eV_per_angstrom": 0.053, "dopants": {"Bi": {"effective_coordination_number": 3.31, "oxygen_bond_angstrom": 2.153, "share_of_its_oxygens_on_Si": 0.5, "share_of_its_oxygens_on_Hf": 0.57}}, "Si_O_Si_bridges": 42, "oxygens_on_one_Si": 12, "O_O_bonds": 0}, "structure_from_the_learned_potentials": {"cell_angstrom": [10.5, 10.5, 28.0], "elements": "Si O O O O O Si Si Si O O Si O O O O Si O Si O O Si Si O O O Si O O Si O O Si Si O Si O Si O O Si Si Si O O O O O Si O O O O O O O O O Si O O O Si O Si O Si O O O Si O Hf Hf Hf O O O O O O O O O O O O Hf Hf Hf O O Hf Hf Hf O Hf Hf O Hf Hf O O O O O Hf O O O Hf Hf O Hf O O O Hf O Hf O O O O O O O O Hf O O O O O O Hf Hf Hf O Hf O O O O Bi Bi O O O O Bi O O Bi", "tags": "1110001011101001010110000001010001111000110010010101001010110110100101012222112221122111111211222121212111221111211122122111122222122121222111221111111111", "positions_angstrom": [[9.447, 4.703, 11.099], [8.8, 5.375, 9.806], [4.328, 10.143, 9.896], [1.648, 9.165, 5.561], [3.771, 7.743, 5.183], [7.476, 1.032, 5.824], [0.332, 3.004, 15.019], [8.667, 5.42, 8.238], [5.787, 3.842, 12.896], [2.589, 1.948, 19.202], [6.006, 3.542, 11.27], [5.131, 8.196, 5.97], [9.915, 3.734, 13.877], [7.151, 5.95, 8.118], [3.136, 3.356, 7.127], [8.849, 5.858, 14.909], [9.757, 3.975, 6.215], [9.357, 3.086, 10.955], [4.71, 3.02, 7.099], [4.08, 1.885, 11.014], [2.046, 4.294, 9.327], [0.182, 9.459, 6.177], [2.316, 7.725, 5.88], [6.136, 0.165, 7.847], [9.752, 8.157, 5.84], [8.655, 4.036, 7.404], [6.038, 0.501, 6.287], [1.787, 2.46, 14.414], [9.465, 2.635, 5.41], [1.772, 4.318, 10.946], [4.958, 1.707, 6.161], [1.26, 6.576, 5.46], [10.224, 6.617, 6.025], [3.74, 0.3, 11.285], [4.815, 2.76, 13.583], [5.423, 2.386, 10.232], [2.204, 0.186, 11.755], [5.891, 5.716, 7.129], [1.317, 1.88, 8.428], [0.708, 3.971, 6.932], [5.905, 10.264, 9.387], [3.555, 5.854, 13.13], [0.189, 0.71, 8.587], [9.818, 6.382, 7.596], [5.112, 5.323, 13.083], [0.458, 9.828, 7.753], [9.933, 0.17, 5.462], [6.439, 1.109, 10.199], [9.016, 1.282, 6.178], [1.377, 2.785, 11.331], [6.062, 6.858, 5.955], [10.386, 0.716, 10.156], [9.345, 1.273, 7.798], [4.539, 5.926, 8.02], [3.922, 7.473, 9.891], [2.402, 7.455, 7.49], [8.604, 5.347, 12.304], [9.585, 5.311, 5.287], [4.936, 8.58, 13.14], [2.907, 5.062, 11.84], [4.741, 8.423, 7.541], [4.525, 10.077, 12.556], [8.627, 4.718, 13.8], [5.104, 2.772, 8.643], [10.475, 1.923, 11.268], [5.697, 9.625, 5.464], [1.774, 3.389, 7.997], [0.461, 5.226, 11.199], [5.662, 4.224, 6.529], [7.171, 3.921, 13.806], [3.788, 7.325, 8.297], [6.716, 8.918, 9.694], [4.337, 4.418, 22.377], [7.837, 9.671, 22.395], [6.087, 1.754, 21.28], [7.837, 0.639, 21.002], [2.555, 7.047, 19.247], [8.155, 10.24, 18.465], [6.088, 8.376, 22.764], [4.338, 3.165, 20.792], [7.84, 8.42, 20.81], [7.993, 4.462, 16.856], [2.84, 9.371, 18.462], [6.085, 5.566, 22.809], [6.084, 0.32, 22.816], [5.616, 8.914, 14.579], [6.138, 1.99, 19.128], [0.798, 3.356, 18.725], [4.322, 7.966, 18.626], [2.558, 5.453, 16.497], [6.098, 7.13, 19.223], [4.337, 0.638, 20.995], [7.851, 3.403, 18.624], [2.377, 0.565, 17.582], [4.336, 9.672, 22.392], [0.836, 0.639, 20.996], [0.837, 4.42, 22.382], [6.378, 0.642, 17.449], [4.339, 8.418, 20.808], [3.99, 2.12, 15.273], [7.835, 4.418, 22.38], [9.554, 2.044, 19.118], [2.587, 0.322, 22.813], [4.059, 6.701, 17.053], [7.968, 10.237, 16.063], [0.876, 1.902, 17.38], [2.588, 7.008, 21.289], [9.583, 3.126, 22.755], [0.491, 9.859, 17.574], [6.149, 8.011, 12.258], [4.285, 3.218, 18.564], [0.981, 8.16, 18.6], [9.59, 8.378, 22.765], [7.686, 8.349, 18.671], [7.844, 2.045, 17.206], [2.514, 4.406, 18.353], [7.837, 5.894, 20.997], [9.586, 1.757, 21.284], [7.883, 7.074, 17.104], [9.588, 7.009, 21.29], [2.589, 5.567, 22.81], [2.852, 0.469, 15.652], [9.598, 7.503, 19.06], [9.722, 4.622, 18.585], [3.962, 3.818, 16.385], [2.588, 3.127, 22.748], [0.832, 3.166, 20.798], [9.588, 0.322, 22.817], [2.587, 1.755, 21.278], [7.836, 3.166, 20.795], [5.922, 4.444, 18.31], [9.587, 5.567, 22.81], [0.838, 5.891, 20.996], [0.932, 6.758, 17.047], [0.837, 8.417, 20.808], [9.507, 0.82, 17.232], [0.837, 9.673, 22.391], [6.088, 7.009, 21.288], [6.086, 3.124, 22.749], [9.527, 5.801, 16.835], [2.794, 5.539, 14.518], [4.33, 1.51, 17.426], [4.338, 5.891, 20.991], [2.587, 8.379, 22.762], [6.265, 5.645, 16.488], [6.012, 7.103, 10.428], [0.597, 4.235, 16.157], [9.981, 1.657, 15.397], [5.756, 9.297, 17.965], [10.175, 1.181, 12.656], [7.044, 10.479, 14.244], [3.693, 7.5, 13.079], [5.771, 1.11, 15.489], [1.263, 0.324, 13.683]]}, "structure_after_r2SCAN": {"cell_angstrom": [10.5, 10.5, 28.0], "elements": "Si O O O O O Si Si Si O O Si O O O O Si O Si O O Si Si O O O Si O O Si O O Si Si O Si O Si O O Si Si Si O O O O O Si O O O O O O O O O Si O O O Si O Si O Si O O O Si O Hf Hf Hf O O O O O O O O O O O O Hf Hf Hf O O Hf Hf Hf O Hf Hf O Hf Hf O O O O O Hf O O O Hf Hf O Hf O O O Hf O Hf O O O O O O O O Hf O O O O O O Hf Hf Hf O Hf O O O O Bi Bi O O O O Bi O O Bi", "tags": "1110001011101001010110000001010001111000110010010101001010110110100101012222112221122111111211222121212111221111211122122111122222122121222111221111111111", "positions_angstrom": [[9.394, 4.615, 11.103], [8.8, 5.348, 9.813], [4.3, 10.05, 9.829], [1.648, 9.165, 5.561], [3.771, 7.743, 5.183], [7.476, 1.032, 5.824], [0.14, 2.544, 14.955], [8.667, 5.42, 8.238], [5.66, 3.635, 12.917], [2.373, 1.27, 19.048], [5.886, 3.451, 11.283], [5.131, 8.196, 5.97], [9.784, 3.393, 13.846], [7.151, 5.95, 8.118], [3.136, 3.356, 7.127], [8.788, 5.489, 14.972], [9.757, 3.975, 6.215], [9.304, 3.005, 10.904], [4.71, 3.02, 7.099], [3.993, 1.752, 10.953], [2.003, 4.264, 9.345], [0.182, 9.459, 6.177], [2.316, 7.725, 5.88], [6.136, 0.165, 7.847], [9.752, 8.157, 5.84], [8.655, 4.036, 7.404], [6.038, 0.501, 6.287], [1.604, 2.02, 14.35], [9.465, 2.635, 5.41], [1.712, 4.213, 10.956], [4.958, 1.707, 6.161], [1.26, 6.576, 5.46], [10.224, 6.617, 6.025], [3.657, 0.161, 11.212], [4.692, 2.511, 13.536], [5.347, 2.305, 10.22], [2.114, 0.018, 11.64], [5.891, 5.716, 7.129], [1.317, 1.88, 8.428], [0.708, 3.971, 6.932], [5.886, 10.201, 9.369], [3.447, 5.639, 13.175], [0.189, 0.71, 8.587], [9.818, 6.382, 7.596], [5.001, 5.106, 13.225], [0.458, 9.828, 7.753], [9.933, 0.17, 5.462], [6.379, 1.04, 10.214], [9.016, 1.282, 6.178], [1.31, 2.683, 11.33], [6.062, 6.858, 5.955], [10.35, 0.65, 10.13], [9.345, 1.273, 7.798], [4.539, 5.926, 8.02], [3.906, 7.436, 9.895], [2.402, 7.455, 7.49], [8.537, 5.159, 12.345], [9.585, 5.311, 5.287], [4.774, 8.392, 13.113], [2.886, 4.906, 11.823], [4.741, 8.423, 7.541], [4.386, 9.895, 12.502], [8.544, 4.432, 13.802], [5.104, 2.772, 8.643], [10.404, 1.836, 11.254], [5.697, 9.625, 5.464], [1.774, 3.389, 7.997], [0.411, 5.124, 11.262], [5.662, 4.224, 6.529], [7.067, 3.671, 13.786], [3.788, 7.325, 8.297], [6.7, 8.861, 9.702], [4.11, 3.741, 22.234], [7.611, 8.994, 22.252], [5.86, 1.077, 21.138], [7.61, -0.038, 20.86], [2.334, 6.454, 19.112], [7.942, 9.639, 18.274], [5.862, 7.699, 22.622], [4.112, 2.488, 20.65], [7.614, 7.743, 20.667], [7.83, 3.94, 16.815], [2.622, 8.764, 18.257], [5.858, 4.889, 22.667], [5.857, -0.357, 22.674], [5.46, 8.729, 14.537], [5.9, 1.311, 18.987], [0.597, 2.726, 18.577], [4.107, 7.374, 18.504], [2.333, 4.896, 16.442], [5.857, 6.506, 19.101], [4.11, -0.039, 20.852], [7.652, 2.796, 18.514], [2.173, -0.041, 17.351], [4.11, 8.996, 22.249], [0.61, -0.038, 20.853], [0.61, 3.743, 22.24], [6.175, 0.06, 17.274], [4.113, 7.741, 20.666], [3.822, 1.639, 15.115], [7.609, 3.741, 22.238], [9.367, 1.396, 18.972], [2.36, -0.355, 22.67], [3.896, 6.083, 16.972], [7.813, 9.732, 15.866], [0.691, 1.297, 17.204], [2.362, 6.331, 21.147], [9.357, 2.449, 22.613], [0.284, 9.271, 17.399], [6.015, 7.854, 12.244], [4.056, 2.575, 18.447], [0.782, 7.602, 18.47], [9.363, 7.702, 22.623], [7.412, 7.774, 18.548], [7.64, 1.475, 17.091], [2.321, 3.79, 18.309], [7.611, 5.217, 20.854], [9.36, 1.08, 21.142], [7.538, 6.513, 17.006], [9.362, 6.332, 21.148], [2.362, 4.89, 22.667], [2.668, -0.062, 15.402], [9.364, 6.83, 18.82], [9.515, 3.998, 18.576], [3.723, 3.265, 16.286], [2.362, 2.45, 22.605], [0.606, 2.489, 20.656], [9.362, -0.355, 22.674], [2.36, 1.078, 21.136], [7.61, 2.49, 20.652], [5.709, 3.779, 18.204], [9.36, 4.89, 22.668], [0.612, 5.214, 20.854], [0.751, 6.219, 16.958], [0.611, 7.74, 20.666], [9.308, 0.241, 17.066], [0.61, 8.996, 22.248], [5.861, 6.332, 21.146], [5.859, 2.447, 22.607], [9.289, 5.352, 16.945], [2.61, 5.234, 14.493], [4.102, 0.918, 17.23], [4.112, 5.214, 20.849], [2.36, 7.702, 22.62], [6.023, 5.002, 16.38], [5.978, 7.019, 10.384], [0.427, 3.675, 16.181], [9.748, 1.204, 15.26], [5.539, 8.725, 17.875], [10.063, 1.019, 12.583], [6.952, 10.192, 14.066], [3.56, 7.284, 13.109], [5.67, 0.786, 15.344], [1.082, -0.06, 13.515]]}, "run_times": ["melt and quench of 2 cells with the learned potential PET-MAD, 64 runs (154 atoms): 1,754 to 5,091 s each on 4 vCPUs (AMD EPYC, Intel Xeon).", "r²SCAN relaxation, 128 runs (154 atoms): 95 to 1,143 s each on 16 vCPUs (AMD EPYC, Intel Xeon).", "HSE06 single point, 4 runs (154 atoms): 344 to 1,081 s each on 16 vCPUs (AMD EPYC, Intel Xeon)."]}